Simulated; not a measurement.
{"formula": "Ce2Pd3Si3", "space_group": "Pmmn", "property": "altermagnetism and spin splitting", "method": {"name": "r²SCAN", "program": "dft", "known_error": "Its classing of a given order agreed with a second analysis for all 137 antiferromagnets in our tests, so it is as sure as the calculated order and structure."}, "notes": ["The remaining notes are on the crystal's structure and ground state.", "r²SCAN leaves the 4f electron of trivalent Ce at the Fermi level, which can make an insulator a metal. A partly filled 4f shell has several states in r²SCAN, and a calculation can end in one that is up to 0.1 eV per atom above the lowest.", "r²SCAN can give a metal moments that are too large, or that the real one lacks, and can choose the wrong order."], "structure": {"origin_choice": 2, "cell": {"a": 4.236, "b": 4.188, "c": 17.288}, "sites": [["Ce", "2a", 0.25, 0.25, 0.1475], ["Ce", "2b", 0.25, 0.75, 0.6455], ["Pd", "2a", 0.25, 0.25, 0.5027], ["Pd", "2a", 0.25, 0.25, 0.7846], ["Pd", "2b", 0.25, 0.75, 0.9978], ["Si", "2a", 0.25, 0.25, 0.9254], ["Si", "2b", 0.25, 0.75, 0.2878], ["Si", "2b", 0.25, 0.75, 0.4255]], "relaxed_in": "r²SCAN", "starting_structure": "a calculated one from the Open Quantum Materials Database"}, "values": {"is_altermagnet": false, "largest_spin_moment_within_a_sphere_μB": 0.93}, "ground_state": {"method": "r²SCAN", "program": "dft", "energy_above_hull_meV_per_atom": 0, "magnetic_order": "antiferromagnetic"}, "notes_on_the_results": {"notes": ["In the calculated order, spins are opposed in half of the Ce1–Ce2 pairs at 4.16 Å and in all of the Ce1–Ce1 pairs at 4.19 Å. An element's sites are numbered as they come in the structure. The real crystal's pattern can be another.", "It isn't an altermagnet, since a translation takes one spin's atoms to the other's, which makes the two spins' bands the same at every k-point. None of the orders that were searched is one."]}}